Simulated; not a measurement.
{"formula": "MoO2F2", "space_group": "Cmcm", "property": "one free layer's structure and bands, and the energy to peel it off the crystal", "method": {"name": "r²SCAN+rVV10, with HSE06 for the gap that is marked so", "program": "dft", "known_error": "In our tests its exfoliation energies lay within the wide scatter of measurements for three crystals and 35% under the one measurement for a fourth, the gaps of 11 monolayers were on average a fifth narrower than tunnelling spectra give on a substrate (which itself narrows them), and the ionisation energies of three dichalcogenides were within 0.15 eV of the usual values on a substrate, so that with the narrow gaps their affinities came out 0.4 to 0.6 eV too large, while wide-gap BN's ionisation energy was 1.5 eV too small. Those tests were all without HSE06."}, "notes": ["Here k is in the reciprocal vectors of the layer's cell.", "The layer's values leave out spin–orbit coupling.", "The shortest contact between the crystal's layers is F–F.", "The layer was relaxed with about 14 Å of vacuum between its images, keeping its symmetry, and wasn't tested for distortions or unstable vibrations. Its cell is converged to about 0.3% by its stress, with any steps made between relaxations in fixed cells.", "The space group and the ground state are the bulk crystal's, as are the sizes of the errors in the later notes, though their warnings about the method hold for the layer too.", "The remaining notes are on the crystal's structure and ground state.", "In a wide-gap oxide of Ti, V, Nb, Ta, Mo or W, the gap in r²SCAN+rVV10 is typically 0 to 15% below the measured edge of absorption, by our tests."], "caution": "Some of these results are doubtful; see the notes after them.", "structure": {"free_layer": {"layer_group_in_its_standard_setting": "cm2m", "cell": {"a": 3.93, "b": 3.93, "gamma": 90.35}, "columns": ["element", "x", "y", "height_Å"], "atoms": [["Mo", 0.8336, 0.1664, 0.0], ["O", 0.2677, 0.217, 0.0], ["O", 0.783, 0.7322, 0.0], ["F", 0.7435, 0.2565, -1.772], ["F", 0.7435, 0.2565, 1.772]], "relaxed_in": "r²SCAN+rVV10"}, "bulk_crystal": {"cell": {"a": 5.517, "b": 5.593, "c": 8.182}, "sites": [["Mo", "4c", 0, 0.1663, 0.25], ["O", "8g", 0.2439, 0.9768, 0.25], ["F", "8f", 0, 0.2543, 0.0318]], "relaxed_in": "r²SCAN+rVV10", "starting_structure": "a calculated one from the Alexandria database"}}, "values": {"exfoliation_energy_meV_per_Å2": 23.7, "exfoliation_energy_meV_per_atom": 73, "layer_band_gap_eV": 3.31, "layer_gap_is_direct": false, "layer_least_direct_gap_eV": 4.45, "layer_valence_top_at": "k = (0.5, −0.5)", "layer_conduction_bottom_at": "a point near k = (0.11, 0.11)", "layer_band_gap_hse06_eV": 4.3, "layer_ionisation_energy_eV": 9.29, "layer_electron_affinity_eV": 5.99, "layer_magnetic_order": "none", "layer_thickness_between_outermost_nuclei_Å": 3.54, "layer_strain_when_freed_percent": {"least": -0.3, "greatest": 0.4}, "layer_spacing_in_the_crystal_Å": 4.09, "shortest_contact_between_layers_Å": 2.8}, "ground_state": {"method": "r²SCAN+rVV10", "program": "dft", "energy_above_hull_meV_per_atom": 0, "magnetic_order": "none"}, "notes_on_the_results": {"notes": ["Where the edges lie is less sure than the gap, since other valleys may come close.", "In HSE06, by the DFT code, at the same positions and without spin–orbit coupling, the layer's gap is 4.30 eV, indirect by 1.21 eV. The crystal's gap in HSE06 is 4.36 eV."]}, "run_times": {"this_property": ["r²SCAN+rVV10 single point, 5 runs: from 8 s (5 atoms, 36 k-points, cell with vacuum) to 11 s (10 atoms, 144 k-points) on 4 vCPUs (AMD EPYC), summing to 50 s.", "r²SCAN+rVV10 relaxation in a fixed cell, 4 runs (5 atoms, 36 k-points, cell with vacuum): from 9 s to 19 s (both of those: 5 steps) on 4 vCPUs (AMD EPYC), summing to 55 s.", "r²SCAN+rVV10 single point with band energies, 3 runs (5 atoms, 36 k-points, cell with vacuum): from 6 s (bands at 8 k-points) to 17 s (bands at 49 k-points) on 4 vCPUs (AMD EPYC), summing to 32 s.", "HSE06 single point with band energies, 2 runs: 13 s (5 atoms, 32 k-points, bands at 4 k-points, cell with vacuum) and 15 s (10 atoms, 75 k-points, bands at 5 k-points) on 16 vCPUs (AMD EPYC).", "Together these used 17 vCPU-minutes."]}}